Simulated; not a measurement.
{"formula": "MgB4", "space_group": "Pnma", "property": "relaxed structure and ground state", "method": {"name": "LDA", "program": "dft", "in_general": "The crystal is relaxed with density functional theory in a plane-wave PAW code, using LDA, the local density approximation, with spin. DFT starts from a learned potential's guess (PET-MAD or PET-OMat) where that lies near the starting structure, and from the starting structure too where the guess goes far. A few collinear magnetic orders are tried wherever a moment survives, and the relaxation keeps the starting symmetry unless such an order lowers it. All this is at 0 K, for perfectly ordered crystals, without zero-point energy, spin–orbit coupling, a Hubbard U or long-range dispersion forces.", "caveats": ["Its PAW files were made for PBE, and in tests two programs' LDA formation energies typically differed by 0.01 eV per atom, and by 0.02 in oxides."]}, "values": {"volume_Å3_per_atom": 8.6, "density_g_per_cm3": 2.61, "formation_energy_eV_per_atom": -0.149, "band_gap_eV": 0.35, "least_direct_gap_eV": 0.74, "magnetic_order": "none"}, "structure": {"cell": {"a": 5.418, "b": 4.344, "c": 7.308}, "sites": [["Mg", "4c", 0.043, 0.25, 0.1388], ["B", "4c", 0.0506, 0.25, 0.6475], ["B", "4c", 0.2204, 0.25, 0.8477], ["B", "8d", 0.1333, 0.0578, 0.4378]], "relaxed_in": "LDA", "starting_structure": "a measured one from the Crystallography Open Database", "before_relaxation": {"space_group": "Pnma", "cell": {"a": 5.464, "b": 4.428, "c": 7.472}, "sites": [["Mg", "4c", 0.051, 0.25, 0.136], ["B", "4c", 0.059, 0.25, 0.646], ["B", "4c", 0.225, 0.25, 0.843], ["B", "8d", 0.13, 0.058, 0.434]]}}, "measured": ["Measured at an unlisted temperature: a = 5.464 Å, b = 4.428 Å and c = 7.472 Å (Comptes Rendus Hebdomadaires des Seances de l'Academie des Sciences, Serie C, Sciences Chimiques 275, 41, 1972; COD 1511477). The relaxed volume is 4.9% smaller. In the measured cell, the relaxed fractional coordinates put every atom within 0.05 Å of its measured place."], "notes_on_the_results": {"notes": ["Relaxed MgB₄: space group Pnma, 20 atoms in the primitive cell, 8.60 Å³ per atom, 2.61 g/cm³", "Neighbours: Mg has 11 B at 2.33 to 2.72 Å [2 more B at 2.95 Å]. B1 has 6 B at 1.73 to 1.80 Å and 2 Mg at 2.72 Å. B2 has 4 B (2 at 1.69, 1 at 1.73 and 1 at 1.79 Å) and 3 Mg (1 at 2.33 and 2 at 2.60 Å). B3 has 5 B at 1.67 to 1.80 Å and 3 Mg (1 at 2.39, 1 at 2.44 and 1 at 2.65 Å). The shortest Mg–Mg distance is 3.01 Å.", "Formation energy: −0.149 eV per atom, from hcp Mg (space group P6_3/mmc) and α-rhombohedral B (space group R-3m).", "Magnetism: no moments survive from a start with parallel spins.", "Band gap (LDA): 0.35 eV, indirect, from Γ to a point near k = (0.33, 0, 0.46). The least direct gap is 0.74 eV, at a point near k = (0, 0, 0.17). Here k is in the reciprocal axes of the conventional cell."]}, "run_times": {"this_calculation": ["LDA single point, 2 runs (20 atoms): 6 s (72 k-points, spin-polarised) and 7 s (224 k-points) on 4 vCPUs (AMD EPYC).", "LDA relaxation (20 atoms, 120 k-points, 9 steps): 6 s on 16 vCPUs (AMD EPYC).", "LDA single point with band energies (20 atoms, 120 k-points, bands at 151 k-points): 11 s on 16 vCPUs (AMD EPYC).", "LDA single point with band energies (20 atoms, 120 k-points, bands at 21 k-points): 5 s on 4 vCPUs (AMD EPYC).", "Together these used 5.7 vCPU-minutes."]}}